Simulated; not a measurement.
{"formula": "Ca2Fe9O13", "space_group": "C2/m", "property": "a calculation that gave no result", "of": {"calculation": "the analysis of the shells"}, "method": {"name": "the analysis of the shells, for the crystal as relaxed in r²SCAN+U (U = 2.5 eV on Fe)", "program": "dft"}, "notes": ["The remaining notes are on the crystal's structure and ground state.", "r²SCAN+U can choose the wrong magnetic order, or give one to a crystal that really has none."], "caution": "The crystal's structure or ground state is in some doubt; see the notes after the results.", "structure": {"cell": {"a": 10.231, "b": 3.026, "c": 16.728, "beta": 98.71}, "sites": [["Ca", "4i", 0.2765, 0, 0.2719], ["Fe", "2a", 0, 0, 0], ["Fe", "4i", 0.1488, 0, 0.5391], ["Fe", "4i", 0.2569, 0, 0.9176], ["Fe", "4i", 0.4431, 0, 0.6221], ["Fe", "4i", 0.5011, 0, 0.8313], ["O", "2d", 0, 0.5, 0.5], ["O", "4i", 0.0797, 0, 0.6434], ["O", "4i", 0.1012, 0, 0.1131], ["O", "4i", 0.1355, 0, 0.8171], ["O", "4i", 0.1901, 0, 0.4219], ["O", "4i", 0.3774, 0, 0.0294], ["O", "4i", 0.392, 0, 0.7275]], "relaxed_in": "r²SCAN+U (U = 2.5 eV on Fe)", "starting_structure": "a calculated one from the Materials Project"}, "ground_state": {"method": "r²SCAN+U", "program": "dft", "energy_above_hull_meV_per_atom": 27, "magnetic_order": "antiferromagnetic", "kind_of_order_is_decided_in_this_method": false}, "notes_on_the_results": {"notes": ["The DFT code has no result, since this run didn't finish.", "The remaining notes are on the crystal's structure and ground state.", "Started from a learned potential's guess instead, DFT relaxes the crystal into another form, with space group C2/m and 10.59 Å³ per atom, which is 8 meV per atom lower.", "Another structure of this formula, one from the Materials Project in space group C2/m too, with much the same sites, lies 8 meV per atom below the crystal.", "The lowest calculated mixture of competing phases rests on the fitted energy of Fe, with which that metal's compounds are usually off by 0.1 eV for each of its atoms, and seldom by over 0.3. Alloys and other metal-rich compounds of Fe are left out in r²SCAN+U, and one of them might lower the mixture.", "The magnetic order is undecided, since the lowest states are too close to rank with confidence.", "The gap depends on the order: in r²SCAN+U and on the same k-points, another state, with a net moment of 6.0 μB per formula unit, has a gap of 0.24 eV.", "The crystal comes out as a metal with its U, which suits insulators: a U favours moments, and an order of charges or orbitals that would open a gap can be missed."]}, "run_times": {"this_calculation": ["r²SCAN+U single point with density of states, out of memory (48 atoms, 12×12×12 k-mesh, 23×23×23 k-mesh for the density of states, spin-polarised): 2.3 min on 32 vCPUs (Intel Xeon)."]}}